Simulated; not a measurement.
{"film": "amorphous InGaZnO₄", "defect": "one added H", "method": "Plane-wave PAW DFT in VASP 6.6.1, with the potentials In_d, Ga_d_GW, Zn, O and H, at 450 eV, in a periodic amorphous cell of about 72 metal atoms, made self-consistent at the one k-point (¼, ¼, ¼). Each run begins with a rough one in PBEsol, which in a charged cell gives a BRMIX warning, as it starts from neutral atoms. Every run is a single point at a structure that r²SCAN relaxed in our DFT code, in a cell that a learned potential had quenched. A defect's structure is a minimum from a search about one site. It needn't be the lowest there, nor its charge the stable one. The cell has one defect for about 100 O, and a uniform background cancels any charge. Its O are matched to the perfect film's by the least movement, which also names any vacant site, and a distance from the defect is from the nearest of that site and its H. r²SCAN and LAK are meta-GGAs, and HSE06 is a screened hybrid. A shift is a core electron's binding energy, as XPS sees it, less its element's mean in the perfect cell. An initial-state shift has no hole, and is that of the depth of r²SCAN's 1s level, for the metals too. A shift with the hole comes from the cost in total energy of taking an electron from one atom's O 1s, In 3d, Ga 2p or Zn 2p shell and out of the cell, while the valence electrons relax, without spin, and the atoms and the other core electrons are held. That cost less the 1s level's depth is set against its mean over eight O, or two atoms of that metal, drawn at random from the perfect cell, and the difference is added to the initial-state shift. A defect's cell is aligned with the perfect one on the levels of the half of the atoms that lie furthest from the defect. The atoms described are any hydroxyl's O, the nearest metal to any H on metal and, where electrons are trapped, the nearby metal or pair of metals whose spheres gain most s electrons in r²SCAN. Beside an H, those must also match the metals that hold the electrons in our DFT code. If that leaves no O or no metal, the most changed one is added, which is that within 4 Å whose 1s level the defect moves most, up or down. In, Ga and Zn count as bonded to O within 2.65, 2.35 and 2.5 Å, and to H within 2.45, 2.2 and 2.25, and H to O within 1.3.", "film's_making": "The film is modelled by 8 cubic, periodic and stoichiometric cells of 168 atoms, with no surface and no hydrogen of their own. A learned potential cooled each from a melt, at 10 K/ps from 1,900 to 700 K, at no pressure. r²SCAN relaxed the cells to zero pressure, though a cube keeps a shear stress of about 1 GPa, and aged them: it put a vacancy (neutral, and +2) or a proton at each O, or a hydride beside each metal atom, relaxed, undid that and relaxed again, and kept any form that was over 0.04 eV lower with no O–O or metal–metal bond. A wider search can still find lower ones. A sputtered or ALD film isn't made so, and its structure may differ.", "known_errors": "An initial-state shift can have the wrong sign beside a defect: in our first 450 or so defects, r²SCAN's hole added 0.4 to 1.0 eV at a hydroxyl, and took 0.3 to 1.0 eV from a metal with trapped electrons, 0.2 ± 0.1 from a hydride's metal and 0.1 ± 0.2 from an O beside a vacancy. Beside a charged defect that was alone, with no free carriers, the shifts would be roughly 0.2 eV higher for each positive charge and lower for each negative one, which can be 100% of them, and that isn't added. The few drawn atoms leave the zero of the shifts with a hole unsure by about 0.04 eV, or 8% of a shift of 0.5 eV. In five defects' cells, a cutoff of 600 eV or four k-points moved r²SCAN's shifts by at most 0.01 eV, or 2% of their mean size. Between gases, such shifts were within about 5% of those of PySCF with all electrons, though each metal had only two or three gases. No larger cell was tried, and no second code has repeated a film.", "lab_check": "Against hydroxyls' measured O 1s shifts in eight crystalline hydroxides and oxyhydroxides, r²SCAN's were 14% (0.16 eV) off on average, mostly too small, which passes our bar of 25%. LAK's and HSE06's were 12% off. In amorphous InGaZnO₄, ZnGa₂O₄ and ZnAl₂O₄, seven separations of O 1s from a metal's line, less the same in that metal's own oxide, were 92% (0.23 eV) off in r²SCAN, which misses that bar, though the sources themselves scatter by 0.1 to 0.3 eV. The shifts of metal–metal bonds in GaSe and InSe had the right sign and were 33% too small, but are too few for a test. No shift at a vacancy or a hydride was checked.", "series": "XPS shifts: added H atoms in amorphous InGaZnO₄", "cell": {"name": "cell 4, site 122", "atoms_with_no_defect": "In24 Ga24 Zn24 O96", "side_Å": 12.96, "film's_density_g/cm³": 5.84}, "charge": "+1", "hydrogen_is": "a hydroxyl", "atoms_within_4_Å_of_the_defect_or_described_below,_by_their_numbers_in_this_cell,_xyz_in_Å": "H 168: 0.00 0.00 0.00; O 89: -0.24 0.74 0.58; Zn 69: 1.41 1.78 -0.06; Zn 54: -0.33 -0.53 2.23; O 84: -1.13 -1.96 0.79; O 96: 1.28 0.85 -1.90; O 133: 2.20 -1.22 -0.18; Zn 61: 0.71 -2.44 0.08; In 2: -2.16 1.36 -0.50; O 134: -0.27 -2.07 -1.80; O 91: -1.38 0.66 -2.35; Ga 25: 0.12 -0.45 -2.85; Ga 45: -2.05 -2.09 -1.04; O 122: 1.12 -1.74 2.41; O 76: 2.56 1.21 1.46; O 131: -3.10 -0.64 -0.39; Ga 47: 2.85 -0.11 -1.47; In 0: 2.98 -1.11 1.78; O 87: -3.06 1.34 1.47; In 16: -3.32 -0.69 1.75; Ga 24: 1.70 2.04 2.84; O 99: 0.56 0.90 3.74; Zn 66: 0.74 2.59 -2.85; O 104: 1.35 3.67 -0.40; O 156: -2.02 3.37 -0.21; O 149: -1.94 -0.49 3.44", "about_this_form": ["A wider search in r²SCAN has since found a lower form at this site and charge."], "atoms": [{"line": "O 1s of atom 89", "is": "a hydroxyl's O", "neighbours_(and_how_many_O_each_metal_has)": "Zn at 2.05 Å (4 O), Zn at 2.09 Å (5 O), In at 2.28 Å (6 O); H at 0.971 Å", "from_the_defect_Å": 0.97, "in_the_perfect_film": "Zn at 1.89 Å (4 O), Zn at 1.91 Å (4 O), In at 2.11 Å (6 O)", "moved_from_there_Å": 0.36, "initial-state_shift_in_r²SCAN_eV": 1.31, "of_which_the_change_from_the_perfect_film_eV": 1.88, "shift_with_the_hole_eV": {"r²SCAN": 1.92, "LAK": 2.09, "HSE06": 1.93}}, {"line": "Zn 2p of atom 69", "is": "the most changed metal within 4 Å", "neighbours": "O at 1.92, 1.99, 2.05 and 2.06 Å; nearest metal Ga at 2.76 Å", "from_the_defect_Å": 2.27, "in_the_perfect_film": "O at 1.89, 1.97, 2.06 and 2.07 Å; nearest metal Ga at 2.82 Å", "moved_from_there_Å": 0.23, "initial-state_shift_in_r²SCAN_eV": 0.64, "of_which_the_change_from_the_perfect_film_eV": 0.52, "shift_with_the_hole_eV": {"r²SCAN": 0.67, "LAK": 0.7, "HSE06": 0.7}}], "other_atoms_within_4_Å": {"columns": "the atom (and its neighbours), its distance from the defect in Å, its initial-state shift in r²SCAN, and the change in that from the perfect film, in eV", "rows": ["Zn 54 (5 O, was 4 O) 2.32 0.19 0.43", "O 84 (GaZn3) 2.39 -0.14 0.12", "O 96 (Ga2Zn2) 2.44 0.67 0.07", "O 133 (InGaZn) 2.52 -0.03 0.14", "Zn 61 (5 O, was 4 O) 2.54 -0.24 0.14", "In 2 (6 O) 2.60 -0.12 0.24", "O 134 (Ga2Zn2) 2.75 0.76 0.06", "O 91 (In2Ga) 2.81 -0.42 0.05", "Ga 25 (5 O) 2.89 0.20 0.05", "Ga 45 (5 O) 3.10 0.41 0.08", "O 122 (In2Zn2, was In2Zn) 3.18 -0.22 0.11", "O 76 (InGaZn2) 3.18 0.73 0.15", "O 131 (In3Ga) 3.19 0.32 0.07", "Ga 47 (4 O) 3.21 0.09 0.10", "In 0 (6 O, was 5 O) 3.64 0.41 0.11", "O 87 (In3) 3.65 -0.53 0.19", "In 16 (5 O) 3.82 0.33 0.06", "Ga 24 (4 O) 3.89 0.27 0.13", "O 99 (GaZn3, was GaZn2) 3.89 0.74 0.37", "Zn 66 (4 O) 3.92 0.23 0.05", "O 104 (GaZn2) 3.93 0.55 0.18", "O 156 (In2Ga) 3.93 -0.23 0.10", "O 149 (In2Zn2) 3.97 0.73 0.14"]}, "initial-state_shifts_in_r²SCAN_of_the_cell's_95_O_other_than_a_hydroxyl's": {"mean_change_from_the_perfect_film_of_the_13_within_4_Å_eV": 0.13, "greatest_eV": {"here": 1.13, "at_the_same_sites_in_the_perfect_film": 1.13}, "number_over_+0.8_eV": {"here": 1, "at_the_same_sites_in_the_perfect_film": 1}}, "rough_addition_to_the_shifts_beside_the_defect_if_it_were_alone,_with_no_background_or_free_carriers,_as_a_point_charge_in_the_film's_calculated_static_permittivity_eV": 0.2, "mean_seconds_for_one_hole_on_16_vCPUs,_with_the_last_two_starting_from_r²SCAN's_orbitals": {"the start in PBEsol": 268, "r²SCAN": 424, "LAK": 470, "HSE06": 2571}, "run_times": ["r²SCAN ground state, with core levels and field gradients, in VASP, 2 runs (168 to 169 atoms): 683 to 1,881 s each on 16 vCPUs (Intel Xeon).", "single points with a core hole in r²SCAN, then LAK, then HSE06, in VASP, 2 runs (169 atoms): 3,564 to 3,904 s each on 16 vCPUs (AMD EPYC).", "LAK ground state, with core levels and field gradients, in VASP (169 atoms): 671 s on 16 vCPUs (AMD EPYC).", "HSE06 ground state, with core levels and field gradients, in VASP (169 atoms): 2,584 s on 16 vCPUs (AMD EPYC)."]}